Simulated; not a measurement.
{"formula": "Na3Li3HgBr8", "space_group": "R-3m", "property": "Bader charges", "method": {"name": "r²SCAN+rVV10, with Bader's analysis of the density", "program": "our DFT code", "known_error": "In our tests on over 100 crystals, our DFT code's and VASP's mean charges of an element differed by 0.01 e in the median, and by about 0.3 e at most, in perchlorates, where our DFT code's match a calculation with all the electrons."}, "notes": ["Sites are numbered by element in the order of the structure's list, and are given only where an element's atoms differ by 0.05 e or more.", "A Bader charge is not an oxidation state: in a salt it's usually smaller, and in an alloy it also counts how the atoms share the space.", "Our own script averages the atoms' charges, and gives any maximum of the density on a bond between two like atoms of a non-metal or metalloid to those atoms.", "The values leave out spin–orbit coupling.", "The remaining notes are on the crystal's structure and ground state.", "The gap of a halide in r²SCAN+rVV10 is typically 25 to 35% too narrow, by our tests."], "structure": {"cell": {"a": 7.968, "c": 19.994}, "sites": [["Na", "9d", 0.5, 0, 0.5], ["Li", "9e", 0.5, 0, 0], ["Hg", "3a", 0, 0, 0], ["Br", "6c", 0, 0, 0.2561], ["Br", "18h", 0.1629, 0.8371, 0.5885]], "relaxed_in": "r²SCAN+rVV10", "starting_structure": "a calculated one from the Alexandria database"}, "values": {"mean_charges_e": {"Na": 0.87, "Li": 0.91, "Hg": 0.75, "Br": -0.76}, "charges_of_unlike_sites_e": {"Br1": -0.89, "Br2": -0.72}, "mean_basin_volumes_Å3": {"Na": 9.3, "Li": 4.0, "Hg": 20.8, "Br": 38.1}}, "ground_state": {"method": "r²SCAN+rVV10", "program": "our DFT code", "energy_above_hull_meV_per_atom": 14, "magnetic_order": "none"}, "run_times": {"this_property": ["Our DFT code, r²SCAN+rVV10 single point with Bader charges (15 atoms, 5×5×5 k-mesh): 39 s on 4 vCPUs (Intel Xeon)."]}}